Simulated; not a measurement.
{"formula": "C6H4CdN4S2", "space_group": "P2_1/m", "property": "Bader charges", "method": {"name": "r²SCAN+rVV10, with Bader's analysis of the density", "program": "our DFT code", "known_error": "In our tests on over 100 crystals, our DFT code's and VASP's mean charges of an element differed by 0.01 e in the median, and by about 0.3 e at most, in perchlorates, where our DFT code's match a calculation with all the electrons."}, "notes": ["Sites are numbered by element in the order of the structure's list, and are given only where an element's atoms differ by 0.05 e or more.", "A Bader charge is not an oxidation state: in a salt it's usually smaller, and in an alloy it also counts how the atoms share the space.", "Our own script averages the atoms' charges, and gives any maximum of the density on a bond between two like atoms of a non-metal or metalloid to those atoms.", "The remaining notes are on the crystal's structure and ground state.", "The gap in r²SCAN+rVV10 is typically 20 to 30% too narrow, by our tests."], "structure": {"cell": {"a": 5.562, "b": 12.391, "c": 6.89, "beta": 104.61}, "sites": [["Cd", "2a", 0, 0, 0], ["C", "2e", 0.1017, 0.25, 0.1157], ["C", "2e", 0.5405, 0.25, 0.3883], ["C", "4f", 0.4214, 0.1548, 0.315], ["C", "4f", 0.4382, 0.0963, 0.8096], ["N", "4f", 0.2019, 0.1548, 0.1788], ["N", "4f", 0.3515, 0.6007, 0.1022], ["H", "2e", 0.718, 0.25, 0.4985], ["H", "2e", 0.9246, 0.25, 0.0045], ["H", "4f", 0.5026, 0.0769, 0.3641], ["S", "4f", 0.1488, 0.0874, 0.6842]], "relaxed_in": "r²SCAN+rVV10", "starting_structure": "a measured one from the Crystallography Open Database"}, "values": {"mean_charges_e": {"Cd": 1.26, "C": 0.56, "N": -1.37, "H": 0.12, "S": 0.18}, "charges_of_unlike_sites_e": {"C1": 1.17, "C2": 0.02, "C3": 0.56, "C4": 0.53, "N1": -1.33, "N2": -1.41, "H1": 0.11, "H2": 0.16, "H3": 0.1}, "mean_basin_volumes_Å3": {"Cd": 15.6, "C": 10.2, "N": 17.1, "H": 6.2, "S": 29.7}}, "ground_state": {"method": "r²SCAN+rVV10", "program": "our DFT code", "energy_above_hull_meV_per_atom": 255, "magnetic_order": "none"}, "notes_on_the_results": {"notes": ["The remaining notes are on the crystal's structure and ground state.", "Its volume ends 5% smaller than in the measured structure from which it began. The calculation leaves out thermal and zero-point expansion."]}, "run_times": {"this_property": ["Our DFT code, r²SCAN+rVV10 single point with Bader charges (34 atoms, 80 k-points): 20 s on 16 vCPUs (AMD EPYC)."]}}